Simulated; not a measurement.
{"formula": "TiGeSi", "space_group": "C2/c", "property": "orbital make-up of the electronic states", "method": {"name": "r²SCAN, with Löwdin's projections of the states", "program": "our DFT code", "known_error": "In our tests on 61 crystals, our DFT code and VASP agreed within 0.05 eV on a centre and 1 point on a share nine times in ten, but another choice of orbitals often changes a share by 10 to 60% of itself, and typically moves a centre by 0.1 eV, or by 0.3 for an early metal's d and 0.7 for a metal's p."}, "notes": ["Our DFT code projects the states on free atoms' orbitals, made orthogonal by Löwdin's method, and our own script averages over energy, so counts and shares are approximate.", "A shell's centre is the mean energy of the middle 80% of its filled states, over all its element's atoms, and its marks are the means around their 10% and 90% points. Its count includes its share of the bonds, so a formally empty shell has one too.", "Energies are from the Fermi level, and states are counted down to −17 eV. A shell may have gaps between its marks, so its centre is a mean and needn't be a level. Weight in a distant band can pull a mark far out, and the centre too.", "Densities of states are of both spins, and are converged to about 5%, except beside narrow peaks and in dips. Those at the Fermi level are averaged over about 0.1 eV, so beside a steep edge they take in its tail.", "The rest of the states lies in shells that aren't named, such as most elements' outer s, or in no orbital, as between the atoms. Most metals' empty p shells aren't projected on, so their neighbours' counts and shares take in part of that weight."], "structure": {"cell": {"a": 4.901, "b": 8.438, "c": 4.963, "beta": 119.43}, "sites": [["Ti", "4e", 0, 0.1237, 0.25], ["Ge", "4e", 0, 0.7927, 0.25], ["Si", "4e", 0, 0.4634, 0.25]], "relaxed_in": "r²SCAN", "starting_structure": "an ordered model of a disordered alloy, made by putting other elements into a structure from the Materials Project or the Crystallography Open Database and relaxing it with the learned potential PET-OMat"}, "values": {"filled_shells": {"Ti 3d": {"electrons_per_atom": 3.1, "centre_eV": -1.81, "lower_mark_eV": -5.9, "upper_mark_eV": -0.4}, "Ge 4s": {"electrons_per_atom": 1.4, "centre_eV": -8.64, "lower_mark_eV": -12.1, "upper_mark_eV": -3.3}, "Ge 4p": {"electrons_per_atom": 2.8, "centre_eV": -3.96, "lower_mark_eV": -9.4, "upper_mark_eV": -1.1}, "Si 3p": {"electrons_per_atom": 2.8, "centre_eV": -3.82, "lower_mark_eV": -9.2, "upper_mark_eV": -1.1}}, "states_at_the_fermi_level_per_eV_per_atom": 0.36, "mean_states_per_eV_per_atom_in_ranges_from_the_fermi_level": {"−1.5 to 0 eV": 0.6, "−0.3 to 0 eV": 0.4, "0 to 0.3 eV": 0.29, "0 to 1.5 eV": 0.41}, "shares_at_the_fermi_level_percent": {"Ti 3d": 70, "Si 3p": 12, "Ge 4p": 12, "Ge 4s": 1, "the rest": 5}, "states_at_the_fermi_level_per_eV_per_atom_of_its_element": {"Ti 3d": 0.76, "Ge 4s": 0.015, "Ge 4p": 0.13, "Si 3p": 0.13}}, "ground_state": {"method": "r²SCAN", "program": "our DFT code", "energy_above_hull_meV_per_atom": 96, "magnetic_order": "none"}, "notes_on_the_results": {"notes": ["Within 1.5 eV of the Fermi level the density of states, per eV and atom and averaged over about 0.1 eV, is highest (0.83) at −1.10 eV. Within 1.5 eV of the Fermi level it is lowest (0.22) at +0.40 eV.", "The remaining notes are on the crystal's structure and ground state.", "Another structure of this formula, one from Alexandria in space group Cmcm, lies 40 meV per atom below the crystal."]}, "run_times": {"this_property": ["Our DFT code, r²SCAN single point with density of states (6 atoms, 648 k-points, 4,335-point k-mesh for the density of states): 18 s on 16 vCPUs (AMD EPYC)."]}}